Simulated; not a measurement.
{"formula": "LiSbS2", "space_group": "C2/c", "property": "Mössbauer parameters", "of": {"nucleus": "121Sb"}, "method": {"name": "r²SCAN", "program": "dft", "known_error": "In our tests its isomer shifts missed 16 measured ones by 0.5 mm/s on average, and its quadrupole couplings missed 83 measured ones of various elements, three of them Sb's, by 10% in the median."}, "notes": ["The parameters are for atoms at rest. Velocities are for the γ ray of 37.13 keV. The coupling is eQVzz, for the ground level's tabulated quadrupole moment Q of −543 mb (Stone, IAEA, INDC(NDS)-0833, 2021).", "The isomer shift is against InSb, from the density at the nucleus by a straight line that is fitted to the measured shifts of 16 sites. In our tests that line put InSb itself at +0.47 mm/s, and not at zero. How well it ranks similar crystals hasn't been tested.", "Spin–orbit coupling is left out, which can move the gradients at and beside Sb. In our tests it moved some heavy elements' by next to nothing, and Bi's in Bi₂Se₃ by over half.", "Where the asymmetry is near 1, the signs and Vzz's axis say little.", "The remaining notes are on the crystal's structure and ground state.", "A real form can lie above another if it is made at high pressure or temperature. DFT can also misrank two forms, as r²SCAN puts rutile above anatase, and hcp Co above bcc."], "caution": "The crystal's structure or ground state is in some doubt; see the notes after the results.", "values": {"sites": {"Sb": {"isomer_shift_mm_per_s": -5.54, "quadrupole_coupling_mm_per_s": 9.48, "Vzz_1e21_V_per_m2": -21.6, "asymmetry": 0.87, "Vzz_axis": "along b"}}}, "structure": {"cell": {"a": 7.962, "b": 7.979, "c": 6.721, "beta": 126.03}, "sites": [["Li", "4e", 0, 0.1262, 0.25], ["Sb", "4e", 0, 0.6441, 0.25], ["S", "8f", 0.2288, 0.1531, 0.7422]], "relaxed_in": "r²SCAN", "starting_structure": "a calculated one from the Materials Project"}, "ground_state": {"method": "r²SCAN", "program": "dft", "energy_above_hull_meV_per_atom": 15, "magnetic_order": "none"}, "notes_on_the_results": {"notes": ["By Löwdin's projections, Sb's valence shell holds 1.82 s and 2.40 p electrons, of which the p orbital along the axis of Vzz holds 0.92 electrons, and the two across it 0.74 each on average. These counts move charge from anions to cations, so they compare only between sites with like neighbours, and to about 0.03 electron. In our tests an imbalance of under 0.2 electron followed the gradient poorly. In a few test crystals an s electron was worth about −19 mm/s of shift, and a p electron +1.", "The remaining notes are on the crystal's structure and ground state.", "The crystal lies 15 meV per atom above another structure of this formula, one from our own calculations in space group Pnma.", "Without spin–orbit coupling, a narrow gap in r²SCAN of a compound of Sb, Te, Hg or Tl can be too wide as well as too narrow."]}, "run_times": {"this_property": ["r²SCAN single point with electric field gradients (8 atoms, 245 k-points): 7 s on 4 vCPUs (AMD EPYC).", "r²SCAN single point (8 atoms, 245 k-points): 18 s on 4 vCPUs (AMD EPYC).", "Together these used 1.7 vCPU-minutes."]}}